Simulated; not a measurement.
{"conductor": "Ru (hcp)", "grain_boundary": "asymmetric 70° boundary (10 -6 -4 1)/(8 -6 -2 -9)", "guest": "N", "series": ["One N atom in each repeat of the asymmetric 70° boundary (10 -6 -4 1)/(8 -6 -2 -9) of Ru (hcp)"], "method_of_the_energies": "Plane-wave PAW DFT in our DFT code, at 0 K, without vibrations or spin–orbit coupling. The periodic cell has 238 atoms, and two boundaries about 16 Å apart, which an inversion makes alike. r²SCAN relaxed its atoms (to 0.015 eV/Å, on a coarser mesh, and without the program's test for saddles) and its third vector. The energies are single points on a mesh of 20 k-points in the whole zone, in a single layer along the normal, with a Gaussian smearing of 0.15 eV extrapolated to none, and with the search for lower electronic states on. Those in PBEsol and RPBE are on r²SCAN's structures, scaled evenly to each method's own bulk volume. The plane waves fade out smoothly around 540 eV in r²SCAN, 510 eV in PBEsol and 510 eV in RPBE. The segregation energy is the cost of moving the guest to the boundary from the perfect crystal, so a negative one favours the boundary. In the perfect crystal the guest has the lowest of 3 forms that r²SCAN relaxed, in holes that a learned potential proposed or in an atom's place. That cell is fixed, and has 144 sites and 66 k-points. Any of the host's atoms that are gained or lost count at the bulk's energy. The clean boundary has the same cutoffs and k-points.", "method_of_the_resistance": "Landauer transmission at zero bias between two semi-infinite perfect crystals, from plane-wave PAW DFT in our DFT code, in r²SCAN, PBEsol and LAK (the meta-GGA of Lebeda, Aschebrock and Kümmel), all on one structure. The junction's potential comes from a slab of 344 atoms, with about 15 Å or more of each crystal, k-points that span 38 Å or more, a Gaussian smearing of 0.1 eV and no search for lower electronic states. Each crystal's potential comes from a bulk run of its own. The plane waves fade out smoothly around 540 eV in r²SCAN, 510 eV in PBEsol and 570 eV in LAK. The conductance per area, G, is averaged over the electrons' energies at 300 K, with the atoms at rest, and is summed over 52 inequivalent k-points in r²SCAN, on a fixed mesh of 10×10. With G₁ and G₂ the perfect crystals' ballistic conductances, the specific resistance is 1/G − (1/G₁ + 1/G₂)/2, a formula that takes the arriving electrons' directions to be randomised. 1 fΩ m² is 10⁻¹⁵ Ω m². The junction is one boundary of the periodic cell, cut midway to the next on each side, and not relaxed again. The program's second, refined self-consistent run was left out.", "structure_found_by": "The clean boundary is the lowest that r²SCAN relaxed after a search on learned potentials. The learned potential PET-MAD relaxed one N atom in each of 152 of the boundary's holes, which gave 130 unlike sites that lie within 4 Å of its plane and beside a disturbed atom. This series takes that potential's three lowest, and others spread evenly over its ranks. This one was number 16 from the lowest, and r²SCAN relaxed it, with no annealing. The guests repeat with the cell.", "tests": "For three lone O and C atoms at such boundaries in Ru and Cu, finer meshes at the boundary changed the segregation energy by at most 0.025 eV (2.5%). A finer sum over k-points, with 15 Å of each crystal in place of 11, changed the added resistance by at most 3% of itself. Thicker grains weren't tested with a guest. Without one, grains about 1.7 times as thick changed the resistance by 7% in MoSi2, by 4% in Cu and by under 2% in seven other conductors. On 15 ordered grain boundaries in 11 conductors, 25 Å of each crystal in the slab changed the resistance by at most 0.5%. As a second code, SIESTA with TBtrans repeated 21 of our smaller general boundaries and faults in PBEsol, on the same structures and by the same formula. Of those, 9 had guests, and all were drawn at random. Our DFT code's whole resistance differed from SIESTA's by a median 0.9%, and by at most 19%.", "lab_check": "We found no usable measurement of what a known amount of an impurity adds to a boundary's resistance. On elemental metals' clean boundaries this method missed its lab check, as in earlier studies, since real polycrystals resisted up to several times as much. These energies haven't been compared with measurements.", "geometry": {"chosen": "At random, from the boundaries with unlike planes on the two sides that fit a small periodic cell, are turned by over 15° and lie over 10° from a symmetric one. It stands for a general boundary, but isn't a draw from a real film's.", "lower grain": {"plane": "(10 -6 -4 1)", "along_x": "[0 -1 1 -2]"}, "upper grain": {"plane": "(8 -6 -2 -9)", "along_x": "[-2 -5 7 0]"}, "disorientation_deg": 70, "that_smallest_equivalent_rotation's_axis_from_the_boundary's_normal_deg": 36, "largest_strain_of_either_grain_in_the_plane_percent": 0.14, "r²SCAN_lattice_constants_A": [2.704, 2.704, 4.262]}, "guests_per_nm2": 0.99, "segregation_energy_eV": {"r²SCAN": -1.55, "PBEsol": -1.59, "RPBE": -1.43}, "resistance": {"r²SCAN": {"specific_resistance_fOhm_m2": 0.747, "conductance_per_fOhm_m2": 0.7245, "perfect_crystal's_ballistic_conductance_per_fOhm_m2": {"lower grain": 1.48, "upper grain": 1.69}, "percent_of_channels_reflected": {"lower grain": 51.1, "upper grain": 57.0}, "percent_that_must_reflect_for_want_of_a_channel_at_the_same_wavevector_of_this_cell": {"lower grain": 0.0, "upper grain": 12.0}, "change_in_the_resistance_on_every_other_k_point_percent": 0.3}, "PBEsol": {"specific_resistance_fOhm_m2": 0.748, "conductance_per_fOhm_m2": 0.7219, "perfect_crystal's_ballistic_conductance_per_fOhm_m2": {"lower grain": 1.48, "upper grain": 1.68}, "percent_of_channels_reflected": {"lower grain": 51.1, "upper grain": 57.0}, "percent_that_must_reflect_for_want_of_a_channel_at_the_same_wavevector_of_this_cell": {"lower grain": 0.0, "upper grain": 13.0}, "change_in_the_resistance_on_every_other_k_point_percent": 0.1}, "LAK": {"specific_resistance_fOhm_m2": 0.754, "conductance_per_fOhm_m2": 0.721, "perfect_crystal's_ballistic_conductance_per_fOhm_m2": {"lower grain": 1.48, "upper grain": 1.69}, "percent_of_channels_reflected": {"lower grain": 51.4, "upper grain": 57.3}, "percent_that_must_reflect_for_want_of_a_channel_at_the_same_wavevector_of_this_cell": {"lower grain": 0.0, "upper grain": 12.0}, "change_in_the_resistance_on_every_other_k_point_percent": 0.3}}, "its_range_across_methods_as_percent_of_their_mean": 1.0, "resistivity_that_one_such_boundary_across_a_line_every_10_nm_would_add_uOhm_cm": {"r²SCAN": 7.47, "PBEsol": 7.48, "LAK": 7.54}, "the_clean_boundary": {"r²SCAN_energy_J_m2": 2.21, "specific_resistance_fOhm_m2": {"r²SCAN": 0.76, "PBEsol": 0.763, "LAK": 0.765}}, "added_resistance": {"fOhm_m2": {"r²SCAN": -0.013, "PBEsol": -0.014, "LAK": -0.011}, "as_percent_of_the_clean": {"r²SCAN": -1.7, "PBEsol": -1.9, "LAK": -1.5}, "agreement": "It's within our margin of 1.5% in some of the methods.", "fOhm_m2_on_every_other_k_point": {"r²SCAN": -0.013, "PBEsol": -0.014, "LAK": -0.012}}, "the_boundary": {"about": "In r²SCAN, against the perfect crystal with as many atoms. An atom is disturbed if its dozen or so nearest neighbours lie, as a root mean square, over 0.26 Å from their places on either side. Those counts, the distances and the holes are of the host's atoms alone. A guest's neighbours reach to 1.25 times its shortest bond to another element, allowing for the atoms' sizes.", "guests": [{"height_over_the_boundary's_plane_A": -0.4, "neighbours_A": [["Ru", 2.01], ["Ru", 2.03], ["Ru", 2.07], ["Ru", 2.1], ["Ru", 2.12], ["Ru", 2.13]], "Voronoi_volume_A3": 9.4, "Bader_charge_e": -1.08}], "the_guest_in_the_bulk": {"sort": "an added atom", "neighbours_A": [["Ru", 2.01], ["Ru", 2.01], ["Ru", 2.01], ["Ru", 2.01], ["Ru", 2.01], ["Ru", 2.01]], "Voronoi_volume_A3": 8.1, "Bader_charge_e": -1.13}, "farthest_that_a_host_atom_moved_A": 0.26, "with_the_guests": {"repeat's_area_A2": 100.7, "excess_volume_A3_per_A2": 0.34, "disturbed_atoms_per_nm2": 38.7, "thickness_of_their_layer_A": 6.9, "change_in_pairs_within_3.24_A_per_nm2": {"Ru–Ru": -16.9}, "shortest_distances_A": {"Ru–Ru": {"here": 2.4, "in_the_bulk": 2.64}}, "roomiest_hole's_distance_to_its_atoms_A": {"here": 2.14, "in_the_bulk": 1.89}}, "clean": {"repeat's_area_A2": 100.7, "excess_volume_A3_per_A2": 0.29, "disturbed_atoms_per_nm2": 38.7, "thickness_of_their_layer_A": 6.9, "change_in_pairs_within_3.24_A_per_nm2": {"Ru–Ru": -16.9}, "shortest_distances_A": {"Ru–Ru": {"here": 2.39, "in_the_bulk": 2.64}}, "roomiest_hole's_distance_to_its_atoms_A": {"here": 2.11, "in_the_bulk": 1.89}}}, "structure": {"repeat_in_the_plane_A": [[9.7382, 0.0, 0.0], [4.1066, 10.3436, 0.0]], "lower_crystal": {"fills_the_heights_below_A": -0.134, "vectors_A": [[-9.7382, 0.0, 0.0], [-4.1066, -10.3436, 0.0], [-3.7427, -2.0334, 0.2681]], "atoms_A": [["Ru", 5.054, 1.687, -1.586], ["Ru", 3.558, 0.169, -0.022]]}, "atoms_between_A": [["Ru", 3.564, 0.165, -0.024], ["Ru", 10.28, 10.178, 0.024], ["Ru", 3.913, 8.486, 0.292], ["Ru", 6.545, 8.133, 0.319], ["Ru", 9.913, 6.447, 0.544], ["Ru", 2.798, 6.113, 0.564], ["Ru", 6.177, 4.418, 0.781], ["Ru", 8.797, 4.073, 0.807], ["Ru", 2.444, 2.377, 1.017], ["Ru", 5.061, 2.043, 1.079], ["Ru", 8.416, 0.349, 1.298], ["Ru", 1.317, 0.012, 1.355], ["Ru", 8.788, 8.666, 1.607], ["Ru", 11.406, 8.318, 1.675], ["Ru", 5.034, 6.619, 1.878], ["Ru", 7.661, 6.285, 1.93], ["Ru", 11.054, 4.585, 2.097], ["Ru", 3.937, 4.242, 2.136], ["Ru", 9.936, 2.19, 2.394], ["Ru", 7.308, 2.555, 2.404], ["Ru", 3.549, 0.511, 2.668], ["Ru", 6.164, 0.198, 2.689], ["Ru", 3.925, 8.84, 2.926], ["Ru", 6.522, 8.5, 2.978], ["Ru", 9.935, 6.801, 3.242], ["Ru", 2.787, 6.483, 3.261], ["Ru", 8.824, 4.409, 3.453], ["Ru", 6.185, 4.768, 3.488], ["Ru", 2.44, 2.693, 3.714], ["Ru", 5.068, 2.393, 3.74], ["Ru", 8.38, 0.691, 3.925], ["Ru", 1.322, 0.338, 4.03], ["Ru", 8.851, 9.008, 4.236], ["Ru", 11.412, 8.691, 4.398], ["Ru", 7.65, 6.675, 4.556], ["Ru", 5.011, 7.048, 4.585], ["Ru", 3.904, 4.565, 4.742], ["Ru", 11.021, 4.904, 4.774], ["Ru", 9.95, 2.526, 4.982], ["Ru", 7.295, 2.914, 5.078], ["Ru", 3.609, 0.814, 5.352], ["Ru", 6.199, 0.496, 5.509], ["Ru", 12.328, 6.847, 5.983], ["Ru", 8.783, 4.899, 5.993], ["Ru", 9.779, 7.304, 6.007], ["Ru", 7.015, 8.726, 6.045], ["Ru", 6.171, 5.218, 6.25], ["Ru", 5.021, 2.829, 6.279], ["Ru", 8.731, 0.324, 6.364], ["Ru", 2.363, 2.94, 6.43], ["N", 4.632, 6.649, 6.542], ["Ru", 1.517, 0.407, 6.655], ["Ru", 4.39, 8.622, 6.858], ["Ru", 3.686, 4.939, 7.209], ["Ru", 11.38, 8.852, 7.385], ["Ru", 9.553, 2.514, 7.393], ["Ru", 10.823, 4.974, 7.464], ["Ru", 7.018, 1.872, 7.682], ["Ru", 7.789, 6.864, 7.831], ["Ru", 8.897, 9.264, 8.077], ["Ru", 7.959, 4.307, 8.172], ["Ru", 4.264, 1.511, 8.188], ["Ru", 5.199, 6.57, 8.561], ["Ru", 6.294, 8.96, 8.6], ["Ru", 5.51, 3.881, 8.633], ["Ru", 1.666, 1.324, 8.866], ["Ru", 12.192, 6.301, 9.067], ["Ru", 2.783, 3.594, 9.106], ["Ru", 8.84, 0.884, 9.27], ["Ru", 3.595, 8.62, 9.319], ["Ru", 9.566, 5.874, 9.57], ["Ru", 9.974, 3.274, 9.734], ["Ru", 6.19, 0.482, 9.738], ["Ru", 10.714, 8.282, 9.836], ["Ru", 6.936, 5.505, 10.143], ["Ru", 7.336, 2.813, 10.202], ["Ru", 8.08, 7.884, 10.321], ["Ru", 3.588, 0.098, 10.332], ["Ru", 4.335, 5.142, 10.615], ["Ru", 4.702, 2.47, 10.685], ["Ru", 5.093, 10.123, 10.871], ["Ru", 5.466, 7.529, 10.944], ["Ru", 11.482, 4.794, 11.193], ["Ru", 2.112, 2.138, 11.294], ["Ru", 12.186, 9.743, 11.429], ["Ru", 2.846, 7.164, 11.495], ["Ru", 8.838, 4.408, 11.733], ["Ru", 9.214, 1.757, 11.766], ["Ru", 9.563, 9.382, 11.955], ["Ru", 9.959, 6.782, 12.008], ["Ru", 6.212, 4.024, 12.257], ["Ru", 6.576, 1.392, 12.285], ["Ru", 6.961, 9.016, 12.493], ["Ru", 7.34, 6.417, 12.554], ["Ru", 3.603, 3.658, 12.796], ["Ru", 3.974, 1.033, 12.835], ["Ru", 4.331, 8.656, 13.058], ["Ru", 4.715, 6.043, 13.075], ["Ru", 10.7, 3.294, 13.329], ["Ru", 1.345, 0.669, 13.368], ["Ru", 11.45, 8.288, 13.581], ["Ru", 11.83, 5.668, 13.631], ["Ru", 8.08, 2.915, 13.849], ["Ru", 8.463, 0.3, 13.903], ["Ru", 8.832, 7.916, 14.117], ["Ru", 9.209, 5.305, 14.168], ["Ru", 5.466, 2.553, 14.394], ["Ru", 9.949, 10.278, 14.433], ["Ru", 6.207, 7.55, 14.652], ["Ru", 6.586, 4.935, 14.698], ["Ru", 2.846, 2.187, 14.927], ["Ru", 7.325, 9.907, 14.968], ["Ru", 3.59, 7.173, 15.19], ["Ru", 3.967, 4.561, 15.239], ["Ru", 9.959, 1.816, 15.466], ["Ru", 4.705, 9.547, 15.511], ["Ru", 10.702, 6.81, 15.728], ["Ru", 11.081, 4.195, 15.772], ["Ru", 7.339, 1.45, 16.005], ["Ru", 11.822, 9.176, 16.046]], "upper_crystal": {"fills_the_heights_above_A": 16.153, "vectors_A": [[-9.7382, 0.0, 0.0], [-4.1066, -10.3436, 0.0], [0.7426, 4.988, 0.2679]], "atoms_A": [["Ru", 8.082, 6.439, 16.264], ["Ru", 8.459, 3.823, 16.309]]}}, "run_times": ["relaxations of the guest in the boundary's holes, on the learned potential PET-MAD (238 atoms): 733 s on 32 vCPUs (AMD EPYC).", "r²SCAN relaxation of the boundary with its guest, in our DFT code (238 atoms): 762 s on 32 vCPUs (Intel Xeon).", "r²SCAN single points of the grains' perfect crystals, in our DFT code, 2 runs (2 atoms): 10 to 12 s each on one H200.", "r²SCAN relaxation of the clean boundary, in our DFT code (236 atoms): 16 s on one H200.", "relaxations of the guest in the perfect crystal's holes, on the learned potential PET-MAD (145 atoms): 69 s on 32 vCPUs (AMD EPYC).", "r²SCAN relaxation of the guest in the perfect crystal, in our DFT code, 3 runs (144 to 145 atoms): 16 to 20 s each on one H200.", "r²SCAN single point of the perfect supercell, in our DFT code (144 atoms): 56 s on 16 vCPUs (AMD EPYC).", "r²SCAN single point of the guest in the perfect crystal, in our DFT code (145 atoms): 98 s on one H200.", "r²SCAN single point of the perfect supercell, in our DFT code (144 atoms): 72 s on one H200.", "PBEsol relaxation of the bulk, in our DFT code (2 atoms): 8 s on 16 vCPUs (AMD EPYC).", "PBEsol single point of the guest in the perfect crystal, in our DFT code (145 atoms): 56 s on one H200.", "PBEsol single point of the perfect supercell, in our DFT code (144 atoms): 40 s on one H200.", "RPBE relaxation of the bulk, in our DFT code (2 atoms): 9 s on 16 vCPUs (AMD EPYC).", "RPBE single point of the guest in the perfect crystal, in our DFT code (145 atoms): 58 s on one H200.", "RPBE single point of the perfect supercell, in our DFT code (144 atoms): 44 s on one H200.", "r²SCAN single point of the bicrystal with its guests, in our DFT code (238 atoms): 96 s on one H100.", "PBEsol single point of the bicrystal with its guests, in our DFT code (238 atoms): 48 s on one H100.", "PBEsol single points of the grains' perfect crystals, in our DFT code (2 atoms): 13 s on one H200.", "RPBE single point of the bicrystal with its guests, in our DFT code (238 atoms): 63 s on one H100.", "RPBE single points of the grains' perfect crystals, in our DFT code (2 atoms): 9 s on one H200.", "r²SCAN single point of the bicrystal, in our DFT code (236 atoms): 90 s on one H200.", "PBEsol single point of the bicrystal, in our DFT code (236 atoms): 50 s on one H200.", "RPBE single point of the bicrystal, in our DFT code (236 atoms): 46 s on one H200.", "r²SCAN transmission in our DFT code (344 atoms): 343 s on one H100.", "PBEsol transmission in our DFT code (344 atoms): 323 s on one H100.", "LAK transmission in our DFT code (344 atoms): 363 s on one H100.", "r²SCAN transmission in our DFT code (343 atoms): 297 s on one H200.", "PBEsol transmission in our DFT code (343 atoms): 279 s on one H200.", "LAK transmission in our DFT code (343 atoms): 324 s on one H200.", "r²SCAN relaxation of the boundary with its guests taken out again, in our DFT code (236 atoms): 457 s on 32 vCPUs (AMD EPYC 9755)."]}